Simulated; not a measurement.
{"formula": "Ti4V2Al3N3", "space_group": "C2/c", "property": "relaxed structure and formation energy", "method": {"name": "r²SCAN", "program": "dft", "known_error": "On magnetic metals in our tests, it missed measured formation enthalpies by 0.08 eV per atom and volumes by 2% on average. Its competing phases and elements may have used any of our builds. Put on one zero, their energies agreed within 0.13 meV per atom in nine of ten, but about one magnetic run in fifty ended in another state."}, "notes": ["A learned potential took the relaxation's first steps, and DFT finished it. No distortion of lower symmetry was looked for, except any that an order of spins or orbitals brings, so the crystal may be unstable against one.", "In our tests the cohesive energies of 22 transition metals missed by 0.4 eV per atom on average, and a compound carries its elements' errors in proportion.", "The states at the Fermi level are averaged over about 0.1 eV.", "A label such as Ti1 counts that element's sites, in the structure's order.", "The formation energy is relative to ω-Ti (lower in r²SCAN than its usual form), bcc V, fcc Al and N₂ molecules.", "Our list of phases has no other structure of this formula, so none was compared."], "caution": "Some of these results are doubtful; see the notes after them.", "values": {"formation_energy_eV_per_atom": -1.164, "energy_above_hull_meV_per_atom": 45, "cohesive_energy_eV_per_atom": 5.6, "band_gap_eV": 0.0, "states_at_fermi_level_per_eV_per_atom": 0.39, "unenhanced_sommerfeld_coefficient_mJ_per_K2_per_mol_of_atoms": 0.92, "density_g_per_cm3": 4.61, "volume_Å3_per_atom": 12.49, "magnetic_order": "antiferromagnetic", "kind_of_order_is_decided_in_this_method": true, "net_moment_μB_per_formula_unit": 0.0, "dimensions_of_bonding": 3, "is_polar": false, "nearest_neighbours_Å": {"V–N": 2.02, "Ti–N": 2.06, "V–Al": 2.75}, "neighbours": {"Ti1 and Ti2": "3 N at 2.06 to 2.07 Å, 3 Al at 2.79 Å, 4 V at 2.85 to 2.93 Å and 5 Ti at 2.90 to 2.93 Å", "V": "3 N (1 at 2.02 and 2 at 2.03 Å), 3 Al (1 at 2.75 and 2 at 2.76 Å), 1 V at 2.81 Å and 8 Ti at 2.85 to 2.93 Å", "Al1 and Al2": "2 V at 2.75 to 2.76 Å, 6 Al at 2.78 to 3.01 Å and 4 Ti at 2.79 Å [anticuboctahedron]", "N1": "2 V at 2.03 Å and 4 Ti at 2.06 Å [NV₂Ti₄ octahedron]", "N2": "2 V at 2.02 and 2.03 Å and 4 Ti (2 at 2.06 and 2 at 2.07 Å) [NV₂Ti₄ octahedron]"}, "lowest_mixture_of_other_formulas": [{"formula": "AlTi4N3", "space_group": "P6_3/mmc", "share_of_atoms": 0.667, "formation_energy_eV_per_atom": -1.639, "structure_is_from": "the Materials Project"}, {"formula": "VAl", "space_group": "P2_1/m", "share_of_atoms": 0.333, "formation_energy_eV_per_atom": -0.351, "structure_is_from": "OQMD"}], "energy_above_that_mixture_meV_per_atom": 45}, "structure": {"cell": {"a": 8.778, "b": 5.077, "c": 13.764, "beta": 102.29}, "sites": [["Ti", "8f", 0.1127, 0.0835, 0.0877], ["Ti", "8f", 0.2212, 0.0826, 0.4123], ["V", "8f", 0.0552, 0.4175, 0.9165], ["Al", "4e", 0, 0.899, 0.25], ["Al", "8f", 0.1583, 0.4245, 0.2499], ["N", "4c", 0.25, 0.25, 0], ["N", "8f", 0.0831, 0.2507, 0.4999]], "relaxed_in": "r²SCAN", "before_relaxation": {"source": "a calculated one from the Open Quantum Materials Database", "space_group": "C2/c", "cell": {"a": 8.824, "b": 5.096, "c": 13.734, "beta": 102.41}, "sites": [["Ti", "8f", 0.1127, 0.0833, 0.0883], ["Ti", "8f", 0.2205, 0.0835, 0.4118], ["V", "8f", 0.0559, 0.4165, 0.9176], ["Al", "4e", 0, 0.8995, 0.25], ["Al", "8f", 0.1579, 0.4258, 0.25], ["N", "4c", 0.25, 0.25, 0], ["N", "8f", 0.0829, 0.2516, 0.5]]}}, "notes_on_the_results": {"notes": ["The hull is built from a list of measured and predicted phases of these elements, in the same method. Most of those were relaxed by a learned potential and then loosely by DFT, which in a few left the potential's cell as it was. Where a further search of such a phase's structure and magnetic order ended lower and lowers the hull, that result counts.", "Through its 3 N, each Ti shares edges with 2 Ti and 1 V, and corners with 5 Ti (Ti–N–Ti 90 to 180°) and 4 V. Through its 3 N, V shares edges with 2 Ti and 1 V, and corners with 8 Ti and 1 V (V–N–V 180°). That count leaves out Al.", "Only some starts reach its moments, and DFT often gives such a metal moments that the real one lacks, so this one's may not be real."]}, "run_times": {"relaxation_and_ground_state": ["The learned potential PET-OMat, first guess at the structure, which DFT may not use (24 atoms): 9 s on 4 vCPUs (AMD EPYC).", "r²SCAN single point (24 atoms, 36 k-points, spin-polarised): 32 s on 4 vCPUs (AMD EPYC).", "r²SCAN single point, 15 runs: from 7 s (24 atoms, 120 k-points, light settings) to 63 s (48 atoms, 150 k-points, spin-polarised) on 16 vCPUs (AMD EPYC), summing to 7.4 min.", "r²SCAN relaxation, 3 runs: from 19 s (24 atoms, 144 k-points, 6 steps) to 2.0 min (48 atoms, 150 k-points, spin-polarised, 5 steps) on 16 vCPUs (AMD EPYC), summing to 2.6 min.", "r²SCAN single point with band energies (48 atoms, 150 k-points, bands at 128 k-points, spin-polarised): 3.5 min on 16 vCPUs (AMD EPYC).", "Together these used 3.7 vCPU-hours."]}}